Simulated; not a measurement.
{"formula": "Mg2ZnAs2", "space_group": "Ibam", "property": "refractive index and optical absorption", "method": {"name": "r²SCAN by independent particles, moved to HSE06's gap, without excitons, local fields, phonons or spin–orbit coupling", "program": "dft", "known_error": "In our tests on 54 crystals with direct gaps over 1.2 eV, it missed the refractive index measured below the gap by 3% on average, while Abbe numbers were about a quarter too high, and absorption near the edge was often only half the measured."}, "notes": ["Coordinates of k are in the reciprocal axes of the conventional cell."], "caution": "Some of these results are doubtful; see the notes after them.", "structure": {"cell": {"a": 6.477, "b": 11.012, "c": 5.532}, "sites": [["Mg", "8j", 0.1549, 0.368, 0], ["Zn", "4a", 0, 0, 0.25], ["As", "8j", 0.242, 0.1299, 0]], "relaxed_in": "r²SCAN", "starting_structure": "a guess, made by putting other elements into another crystal's structure, and relaxing or resizing it with learned potentials"}, "values": {"refractive_index_at_long_wavelengths": 3.47, "electronic_permittivity": 12.0, "refractive_index_at_589_nm": 4.08, "refractive_index_at_589_nm_by_polarisation": {"along a": 3.99, "along b": 4.07, "along c": 4.19}, "birefringence_at_long_wavelengths": 0.12, "birefringence_at_589_nm": 0.196, "abbe_number": null, "onset_of_direct_absorption_at_1_per_μm_eV": 0.76, "onset_above_band_gap_eV": 0.45, "onset_of_direct_absorption_at_10_per_μm_eV": 2.25, "direct_absorption_at_589_nm_per_μm": 9.5, "efficiency_of_an_ideal_solar_cell_0.5_μm_thick_by_direct_absorption_percent": 3.8}, "ground_state": {"method": "r²SCAN", "program": "dft", "energy_above_hull_meV_per_atom": 83, "magnetic_order": "none"}, "notes_on_the_results": {"notes": ["Every transition is moved up by 0.08 eV, which makes the least direct gap 0.39 eV, as in HSE06. The band gap in HSE06 is 0.31 eV, and without phonons nothing is absorbed between the two.", "The transition across r²SCAN's least direct gap, at a point near k = (0, 0.07, 0), is weak: its Kane energy 2|p|²/m is 0.21 eV, as a mean over polarisations (0.00 along a, 0.00 along b and 0.62 along c). The first transition at that point whose mean Kane energy is 1 eV or more lies 1.12 eV higher.", "Direct absorption that is under 1 per μm, but can still matter in a thick piece, begins at the least direct gap of 0.39 eV.", "Some polarisation reaches 1 per μm at 0.73 eV, and at 1.48 eV all of them do, a spread of 0.76 eV. By axis, it is first reached at 1.48 eV along a, 0.73 eV along b and 0.78 eV along c. In between, the strongest absorption falls back to 1.4 per μm, at 1.42 eV.", "Up to 7 eV, the mean ε₂, smoothed by 0.1 eV, has peaks of 0.91 at 0.9 eV and 27 at 3.7 eV.", "Light of 589 nm lies above the direct gap, so the index there is the real part of a complex one, which we haven't tested and which can change fast with the wavelength. The mean index rises by 0.3847 from 656 to 486 nm, for an Abbe number of 8.0, which doesn't count, since the crystal absorbs at or near those wavelengths.", "Sunlight (AM1.5G) offers 68.8 mA/cm² above the band gap of 0.31 eV, of which a film 500 nm thick on a mirror, with no reflection at its front, absorbs 50.0 by direct transitions. With only the radiative loss of a perfect absorber with that gap, a film's efficiency would be 3.8%.", "The onsets share the error of HSE06's gap. In our tests on 27 semiconductors to which it gave under 1 eV, HSE06 missed the measured gap by 0.2 eV on average.", "The remaining notes are on the crystal's structure and ground state.", "Another structure of this formula, one from the Materials Project in space group P3m1, lies 74 meV per atom below the crystal.", "In r²SCAN, a gap as narrow as this crystal's is often half the real one, or less."]}, "run_times": {"this_property": ["HSE06 single point with band energies, 3 runs (10 atoms, 75 k-points): from 21 s (bands at 8 k-points) to 23 s (bands at 7 k-points) on 16 vCPUs (AMD EPYC), summing to 66 s.", "r²SCAN single point with independent-particle optics (10 atoms, 160 k-points, 80-point k-mesh for the optics, 101 bands, k·p interpolation between the k-points): 52 s on 4 vCPUs (AMD EPYC).", "r²SCAN single point with independent-particle optics (10 atoms, 160 k-points, 1 k-point for the optics, 13 empty bands): 14 s on 4 vCPUs (AMD EPYC).", "Together these used 22 vCPU-minutes."]}}